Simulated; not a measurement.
{"material": "Sn(100) on BaWO₄(001) (scheelite structure)", "family": "metal films on oxides and halides", "design": {"metal": "Sn(100)", "substrate": "BaWO4(001)"}, "interface": "Sn(100) on BaWO₄(001) (scheelite structure)", "metal_structure": "β-tin", "model": "A clean film on a clean face, at 0 K. It is strained to a common cell with at least six of its atoms to a layer, and never to a smaller one or a multiple of that, even where the two lattices match, so it usually meets the face at many different sites. The work of adhesion is the work to part them, or twice the metal's surface energy if that is less. The contact angle follows from it by the Young–Dupré equation.", "method": "r²SCAN+rVV10 with PAW at 450 eV, in the DFT code. The learned potential PET-MAD searched for the face's reconstruction and the film's placing, and DFT relaxed the lowest that it found, with the ceramic's lower half held and the film's outer layers rigid. There is no dipole correction. Each material's crystal and surface energy, and an insulator's band edges, were calculated once beforehand, and aren't among this design's timed runs.", "check_against_measurements": {"summary": "The work of adhesion was compared with published wetting, mostly read at second hand (Harding 1970, Ogino 1973, Li 1992, Gladkikh 2015, and others). Nearly all is of liquid drops, whose works were divided by 0.78, the median ratio of the liquids' measured tensions to the calculated surface energies. On 46 pairs, changes were 0.73 J/m² off, against 0.84 for predicting none, but changes of substrate alone were no better than predicting none, and Fe, Co and Ni on silica came out about 1 J/m² too low. So the least change is supported only for a change of metal. A single contact angle, fitted to all pairs, does better, at 0.60. Pairs that reacted in the laboratory were left out, though some are allowed here, such as Ti on MgO. The angle was not scored, and the height and the barrier are unchecked. Three pairs that were found later, on Y₂O₃ and BaTiO₃, were missed by 0.4 to 0.6 J/m², and leave those figures nearly as they are. Only 16 of the listed crystals were compared, so the rest are unchecked, as are films of Sb, Bi and compounds.", "properties": {"work of adhesion": {"bar": "missed, with an error in a change of 0.73 J/m² where at most 0.45 was allowed, and 73% of signs right where 80% were needed", "least_change_taken_as_resolved": "0.8 J/m²"}}, "failed": {"a work of adhesion's change between two substrates": "an error in a change of 0.68 J/m², against a bar of 0.45 and 0.60 for predicting no change"}}, "warnings": ["There is no Hubbard U, and no spin unless the metal is a magnet, so electrons that pass to the oxide's cations are poorly described."], "work_of_adhesion_J_per_m2": 0.35, "work_to_part_J_per_m2": 0.35, "work_to_part_before_sides_relax_J_per_m2": 0.37, "work_to_part_by_PET_MAD_J_per_m2": 0.13, "given_back_as_sides_relax_J_per_m2": {"film": 0.01, "ceramic": 0.01}, "contact_angle_degrees": 114, "metal_surface_energy_J_per_m2": 0.59, "ceramic_surface_energy_mean_of_both_faces_J_per_m2": 0.58, "first_layer_above_highest_ceramic_atom_angstrom": 2.79, "first_layer_to_nearest_ceramic_atom": {"Sn–O": {"least_angstrom": 2.83, "mean_angstrom": 3.32, "film_atoms": 10, "film_atoms_near_the_least": 3, "near_means_within_angstrom": 0.35}, "Sn–Ba": {"least_angstrom": 3.79, "mean_angstrom": 4.32, "film_atoms": 10, "film_atoms_near_the_least": 3, "near_means_within_angstrom": 0.35}, "Sn–W": {"least_angstrom": 4.04, "mean_angstrom": 4.48, "film_atoms": 10, "film_atoms_near_the_least": 5, "near_means_within_angstrom": 0.35}}, "in_the_top_angstrom_of_a_cell_of_the_bare_face": "2 O and 1 Ba", "area_angstrom2": 94.6, "film_principal_strains": [0.0678, -0.043], "angle_as_laid_between_film_shortest_in_plane_bond_and_face_shortest_repeat_degrees": 16.7, "k_mesh": [5, 2, 1], "electron_barrier_with_HSE06_edges_eV": 2.39, "ceramic_HSE06_gap_on_its_mesh_eV": 6.33, "barrier_range_over_the_middle_atoms_eV": 0.26, "barrier_definition": "The bulk's HSE06 conduction edge, lined up on the electrostatic potential at the slab's middle atoms, less the slab's r²SCAN+rVV10 Fermi level. The range is the span of those atoms' line-ups. That span is between single sites of a thin, relaxed slab, and isn't the mean's error. In 173 test designs the innermost atoms alone moved the mean by at most about 0.25 eV.", "bulk_HSE06_and_r2SCAN_edges_seconds_on_16_CPUs": 168, "crystals": ["BaWO₄ is indexed in I41/a, with a = 5.615 Å, c = 12.570 Å, as DFT relaxed it. It started from the Materials Project's entry mp-19048, which PET-MAD relaxed first."], "structure_relaxed_by_PET_MAD": {"cell_angstrom": [[5.615, 0.0, 0.0], [0.0, 16.844, 0.0], [0.0, 0.0, 33.928]], "elements": ["O", "O", "O", "O", "O", "O", "Ba", "Ba", "Ba", "W", "W", "W", "O", "O", "O", "O", "O", "O", "O", "O", "O", "O", "O", "O", "Ba", "Ba", "Ba", "W", "W", "W", "O", "O", "O", "O", "O", "O", "O", "O", "O", "O", "O", "O", "Ba", "Ba", "Ba", "W", "W", "W", "O", "O", "O", "O", "O", "O", "O", "O", "O", "O", "O", "O", "Ba", "Ba", "Ba", "W", "W", "W", "O", "O", "O", "O", "O", "O", "Sn", "Sn", "Sn", "Sn", "Sn", "Sn", "Sn", "Sn", "Sn", "Sn", "Sn", "Sn", "Sn", "Sn", "Sn", "Sn", "Sn", "Sn", "Sn", "Sn", "Sn", "Sn", "Sn", "Sn", "Sn", "Sn", "Sn", "Sn", "Sn", "Sn", "Sn", "Sn", "Sn", "Sn", "Sn", "Sn", "Sn", "Sn", "Sn", "Sn"], "positions_angstrom": [[4.816, 1.609, 5.5], [4.816, 7.224, 5.5], [4.816, 12.839, 5.5], [0.796, 4.017, 5.501], [0.796, 9.631, 5.501], [0.796, 15.246, 5.501], [2.811, -0.0, 6.404], [2.811, 5.615, 6.404], [2.811, 11.229, 6.404], [0.002, 2.81, 6.517], [0.002, 8.425, 6.517], [0.002, 14.04, 6.517], [4.321, 3.636, 7.463], [4.321, 9.251, 7.463], [4.321, 14.866, 7.463], [1.304, 1.982, 7.453], [1.304, 7.596, 7.453], [1.304, 13.211, 7.453], [4.326, 0.741, 8.534], [4.326, 6.356, 8.534], [4.326, 11.971, 8.534], [1.295, 4.875, 8.536], [1.295, 10.49, 8.536], [1.295, 16.105, 8.536], [2.808, 2.806, 9.549], [2.808, 8.421, 9.549], [2.808, 14.036, 9.549], [0.001, 16.844, 9.524], [0.001, 5.614, 9.524], [0.001, 11.229, 9.524], [0.719, 1.291, 10.527], [0.719, 6.906, 10.527], [0.719, 12.521, 10.527], [4.896, 4.324, 10.527], [4.896, 9.938, 10.527], [4.896, 15.553, 10.527], [2.085, 4.353, 11.752], [2.111, 9.936, 11.819], [2.101, 15.547, 11.794], [3.519, 1.258, 11.775], [3.519, 6.914, 11.787], [3.508, 12.516, 11.825], [-0.007, 2.811, 12.648], [-0.002, 8.426, 12.689], [0.002, 14.045, 12.683], [2.806, 16.836, 12.794], [2.792, 5.625, 12.772], [2.799, 11.23, 12.823], [1.496, 0.736, 13.761], [1.504, 6.38, 13.764], [1.491, 11.97, 13.797], [4.077, 4.868, 13.762], [4.089, 10.505, 13.838], [4.08, 16.075, 13.805], [1.464, 3.583, 14.803], [1.513, 9.218, 14.949], [1.505, 14.834, 14.905], [4.118, 2.0, 14.775], [4.135, 7.646, 14.876], [4.162, 13.32, 14.933], [-0.025, 0.039, 15.886], [-0.028, 5.538, 15.889], [-0.024, 11.224, 15.932], [2.791, 2.778, 15.708], [2.803, 8.349, 15.84], [2.81, 14.054, 15.845], [3.545, 3.983, 16.76], [3.566, 9.464, 17.035], [3.511, 15.27, 16.981], [2.064, 1.522, 16.725], [2.05, 7.052, 16.759], [2.07, 12.758, 16.78], [6.431, 7.634, 19.62], [6.392, 10.988, 19.628], [6.342, 14.287, 19.624], [6.43, 17.762, 19.619], [6.441, 21.063, 19.592], [3.602, 9.041, 19.451], [3.555, 12.343, 19.688], [3.512, 15.581, 19.372], [3.598, 19.087, 19.694], [3.606, 22.4, 19.631], [3.601, 6.09, 22.56], [3.58, 9.414, 22.608], [3.584, 12.839, 22.59], [3.58, 16.134, 22.585], [3.601, 19.578, 22.612], [6.405, 7.259, 22.562], [6.386, 10.596, 22.53], [6.389, 14.013, 22.552], [6.383, 17.329, 22.544], [6.406, 20.754, 22.536], [6.398, 7.92, 25.494], [6.398, 11.289, 25.494], [6.398, 14.657, 25.494], [6.398, 18.026, 25.494], [6.398, 21.395, 25.494], [3.591, 8.762, 25.494], [3.591, 12.131, 25.494], [3.591, 15.5, 25.494], [3.591, 18.868, 25.494], [3.591, 22.237, 25.494], [3.591, 6.235, 28.428], [3.591, 9.604, 28.428], [3.591, 12.973, 28.428], [3.591, 16.342, 28.428], [3.591, 19.711, 28.428], [6.398, 7.078, 28.428], [6.398, 10.446, 28.428], [6.398, 13.815, 28.428], [6.398, 17.184, 28.428], [6.398, 20.553, 28.428]]}, "structure_relaxed_by_DFT": {"cell_angstrom": [[5.615, 0.0, 0.0], [0.0, 16.844, 0.0], [0.0, 0.0, 33.928]], "elements": ["O", "O", "O", "O", "O", "O", "Ba", "Ba", "Ba", "W", "W", "W", "O", "O", "O", "O", "O", "O", "O", "O", "O", "O", "O", "O", "Ba", "Ba", "Ba", "W", "W", "W", "O", "O", "O", "O", "O", "O", "O", "O", "O", "O", "O", "O", "Ba", "Ba", "Ba", "W", "W", "W", "O", "O", "O", "O", "O", "O", "O", "O", "O", "O", "O", "O", "Ba", "Ba", "Ba", "W", "W", "W", "O", "O", "O", "O", "O", "O", "Sn", "Sn", "Sn", "Sn", "Sn", "Sn", "Sn", "Sn", "Sn", "Sn", "Sn", "Sn", "Sn", "Sn", "Sn", "Sn", "Sn", "Sn", "Sn", "Sn", "Sn", "Sn", "Sn", "Sn", "Sn", "Sn", "Sn", "Sn", "Sn", "Sn", "Sn", "Sn", "Sn", "Sn", "Sn", "Sn", "Sn", "Sn", "Sn", "Sn"], "positions_angstrom": [[4.816, 1.609, 5.5], [4.816, 7.224, 5.5], [4.816, 12.839, 5.5], [0.796, 4.017, 5.501], [0.796, 9.631, 5.501], [0.796, 15.246, 5.501], [2.811, -0.0, 6.404], [2.811, 5.615, 6.404], [2.811, 11.229, 6.404], [0.002, 2.81, 6.517], [0.002, 8.425, 6.517], [0.002, 14.04, 6.517], [4.321, 3.636, 7.463], [4.321, 9.251, 7.463], [4.321, 14.866, 7.463], [1.304, 1.982, 7.453], [1.304, 7.596, 7.453], [1.304, 13.211, 7.453], [4.326, 0.741, 8.534], [4.326, 6.356, 8.534], [4.326, 11.971, 8.534], [1.295, 4.875, 8.536], [1.295, 10.49, 8.536], [1.295, 16.105, 8.536], [2.808, 2.806, 9.549], [2.808, 8.421, 9.549], [2.808, 14.036, 9.549], [0.001, 16.844, 9.524], [0.001, 5.614, 9.524], [0.001, 11.229, 9.524], [0.719, 1.291, 10.527], [0.719, 6.906, 10.527], [0.719, 12.521, 10.527], [4.896, 4.324, 10.527], [4.896, 9.938, 10.527], [4.896, 15.553, 10.527], [2.092, 4.353, 11.712], [2.095, 9.958, 11.722], [2.096, 15.576, 11.718], [3.533, 1.262, 11.713], [3.533, 6.886, 11.718], [3.532, 12.497, 11.721], [0.008, 2.812, 12.658], [0.01, 8.424, 12.667], [0.009, 14.043, 12.662], [2.812, 16.844, 12.742], [2.81, 5.618, 12.739], [2.811, 11.229, 12.743], [1.509, 0.749, 13.712], [1.517, 6.374, 13.718], [1.516, 11.984, 13.719], [4.095, 4.852, 13.722], [4.095, 10.471, 13.735], [4.09, 16.071, 13.732], [1.499, 3.622, 14.756], [1.509, 9.24, 14.797], [1.5, 14.848, 14.776], [4.105, 1.964, 14.692], [4.12, 7.599, 14.728], [4.13, 13.236, 14.744], [-0.004, -0.004, 15.859], [-0.007, 5.594, 15.866], [-0.008, 11.231, 15.862], [2.818, 2.78, 15.652], [2.821, 8.386, 15.69], [2.82, 14.03, 15.687], [3.62, 3.953, 16.699], [3.608, 9.54, 16.782], [3.581, 15.226, 16.757], [2.072, 1.542, 16.667], [2.074, 7.133, 16.68], [2.081, 12.777, 16.683], [6.391, 7.65, 19.495], [6.394, 10.966, 19.556], [6.345, 14.324, 19.457], [6.397, 17.756, 19.552], [6.384, 21.032, 19.458], [3.57, 8.875, 19.63], [3.55, 12.218, 19.659], [3.527, 15.524, 19.574], [3.561, 18.979, 19.691], [3.552, 22.274, 19.644], [3.57, 6.153, 22.512], [3.559, 9.498, 22.552], [3.565, 12.897, 22.52], [3.552, 16.219, 22.531], [3.571, 19.626, 22.552], [6.375, 7.3, 22.433], [6.364, 10.637, 22.448], [6.369, 14.058, 22.402], [6.356, 17.364, 22.455], [6.378, 20.789, 22.39], [6.376, 7.919, 25.414], [6.376, 11.288, 25.414], [6.376, 14.657, 25.414], [6.376, 18.026, 25.414], [6.376, 21.394, 25.414], [3.569, 8.761, 25.414], [3.569, 12.13, 25.414], [3.569, 15.499, 25.414], [3.569, 18.868, 25.414], [3.569, 22.237, 25.414], [3.569, 6.234, 28.348], [3.569, 9.603, 28.348], [3.569, 12.972, 28.348], [3.569, 16.341, 28.348], [3.569, 19.71, 28.348], [6.376, 7.077, 28.348], [6.376, 10.446, 28.348], [6.376, 13.814, 28.348], [6.376, 17.183, 28.348], [6.376, 20.552, 28.348]]}, "run_times": ["search of a film's placings with PET-MAD (112 atoms): 163 s on 16 vCPUs (AMD EPYC).", "r²SCAN+rVV10 relaxation of a slab, 5 runs (40 to 112 atoms): 70 to 454 s each on 16 vCPUs (AMD EPYC).", "r²SCAN+rVV10 levels of a slab (112 atoms): 125 s on 16 vCPUs (Intel Xeon)."]}